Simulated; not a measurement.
{"property": "hyperfine couplings of a paramagnetic defect, as ESR and ENDOR would see them", "host": "zinc-blende InP", "formula": "InP", "defect": "a vacancy of In", "symbol": "v_In", "charge": -1, "spin_S": "1", "method": "Every coupling is calculated by DFT, and not measured, in the plane-wave PAW program VASP 6.6.1 (a patched build), with the tensors as in Szász, Hornos, Marsman and Gali (Phys. Rev. B 88, 075202). Each is under its method's name: the screened hybrid HSE06; DD-PBE0, an unscreened hybrid with a share of 1/ε∞ = 0.103 of exact exchange (with ε∞ from r²SCAN in our DFT code); the meta-GGA r²SCAN; or the GGA PBEsol. With less exact exchange a trapped carrier tends to spread further. The cell has 216 sites, on r²SCAN's lattice from our DFT code, with one mean-value k-point, a cutoff of 280 eV and the PAW files In and P_GW. The starting structure and the spin came from an earlier search over sites, shapes and spins, in r²SCAN and HSE06 in our DFT code. HSE06 relaxed it at that spin, aiming at forces under 0.05 eV/Å. Each method was then made self-consistent at that one structure and spin, from HSE06's orbitals. To show the one k-point's error, which is probably smaller in the hybrids, PBEsol was also run on a 2×2×2 Monkhorst–Pack mesh. It leaves out the frozen core's polarisation at In and P. No quadrupole coupling is given for In, as the field gradient there depends too much on the PAW file or on spin–orbit coupling. The calculation is scalar-relativistic, with no spin–orbit coupling, and so has no g shift and no orbital term. It has no vibrations either. Nuclear spins, moments and abundances are from EasySpin's table, after Stone (IAEA INDC(NDS)-0658 and 0650).", "lab_check": "For nuclei other than transition-metal guests' own, the method passed its check against 73 measured couplings of 45 centres: HSE06's median error in a coupling's size was 7%, with 65 within 30%. DD-PBE0's was 7%, r²SCAN's 10% and PBEsol's 19%. HSE06's median error in 16 measured quadrupole couplings' sizes was 8%, and 58 of 71 centres had the point group of their source's model. Signs weren't checked, and many of the measured values were read from abstracts or from others' tables. Another 8 measured centres have no finished calculation.", "known_error": "In tests in HSE06 on a few centres, the largest coupling of the atom with the most spin changed by up to 7% in a cell twice as large (5 centres, in SiC, AlN, Si₃N₄ and HfO₂), by up to 3% with a higher cutoff and finer grids (9 centres), and by under 1% when relaxed further (10). In the first two of those tests, weaker couplings changed by up to 11% and 6%. All of those were at the Γ point. For five more centres in smaller cells of InGaZnO₄, In₂O₃ and ZnO, three of them at a mean-value point, the higher cutoff and finer grids changed none by over 4%. In narrower gaps the spin reaches further, and the errors are larger: for Se⁺ in Si, in PBEsol, 512 sites on a mesh changed the nearest Si's coupling by about 20%, and a weaker one by over a factor of two. Each PAW file was tested on a few small radicals or free ions, against all-electron X2C in PySCF in the same functional, with the coupling's operator by our own code. Each isotope below has VASP's error in a for the worst test with s-like spin, and for the worst with pure p or d spin, whose a comes from polarisation alone, where there was such a test. Those errors are percentages of the all-electron HSE06 value, and a positive one lies on the side away from zero. With p or d spin, much of r²SCAN's and PBEsol's difference from HSE06 in a is this error in the core's treatment, so b and the atoms' spins compare the functionals more fairly. The field gradients weren't tested in that way. Quadrupole couplings of B, Zn, Ga, Ge and In may be somewhat off. Searching 61 defects again, with three times the random moves, found a lower state at 7 of their 183 stable charges (4%).", "definitions": "Couplings are for H = S·A·I, with the state's whole spin S, and include the sign of the isotope's magnetic moment. The isotropic part a is the contact term. The axial part b is half of the dipolar principal value of largest size, so an axial tensor has a + 2b along its axis and a − b across it. At g = 2, 28.0 MHz splits a line by 1 mT. Vzz is the electric field gradient's principal value of largest size, and η is |Vxx − Vyy|/|Vzz|. In the methods other than HSE06, b and Vzz are from the principal values whose axes lie nearest to HSE06's. An atom's spin is the net spin, in electrons, of all the space that is nearer to it than to any other atom, so a vacancy's is shared among its neighbours. The parts by angular momentum are those within its PAW sphere, which misses much of a diffuse orbital and can take in some of a neighbour's. Places are in Å from the defect's middle. They and the axes are in the Cartesian frame of the primitive cell below. A small v is a vacancy.", "notes": ["The search met a lower state, at this charge or another, in which the host had rearranged further or another defect had formed. That state wasn't taken as a start.", "Another state, with Sz = 0, was relaxed too, and in HSE06 lies 0.01 eV above this one, which is too close to tell which is the ground state. That one has opposed spins, and so is a mixture of spin states, whose own energies usually lie further apart."], "structure_in_HSE06": {"in_words": "A 4-fold site of In is empty.", "atoms_as_element_x_y_z_spin": ["P -1.30 1.25 -1.30 0.05", "P 1.31 1.25 1.31 0.05", "P 1.54 -1.53 -1.54 0.75", "P -1.54 -1.54 1.54 0.75"]}, "spin_on_all_atoms_by_element": {"HSE06": {"In": 0.08, "P": 1.92}, "DD-PBE0": {"In": 0.1, "P": 1.9}, "r²SCAN": {"In": 0.07, "P": 1.93}, "PBEsol": {"In": 0.13, "P": 1.87}, "PBEsol on the mesh": {"In": 0.14, "P": 1.86}}, "isotopes": {"³¹P": {"I": "1/2", "γ/2π_MHz/T": 17.251, "natural_abundance_percent": 100.0, "tests_on_radicals": {"with s-like spin": {"all_electron_a_in_HSE06_MHz": 1159, "VASP's_error_percent": {"HSE06": 2, "r²SCAN": -4, "PBEsol": 3}}, "with pure p spin": {"all_electron_a_in_HSE06_MHz": 131, "VASP's_error_percent": {"HSE06": 14, "r²SCAN": -21, "PBEsol": 31}}, "VASP's_error_in_b_in_HSE06_percent": -1}}, "¹¹⁵In": {"I": "9/2", "γ/2π_MHz/T": 9.386, "Q_barn": 0.77, "natural_abundance_percent": 95.71, "tests_on_radicals": {"with s-like spin": {"all_electron_a_in_HSE06_MHz": 3007, "VASP's_error_percent": {"HSE06": -1, "r²SCAN": 1, "PBEsol": 4}}, "with pure p spin": {"all_electron_a_in_HSE06_MHz": -489, "VASP's_error_percent": {"HSE06": 8, "r²SCAN": 53, "PBEsol": 2}}, "VASP's_error_in_b_in_HSE06_percent": 2}}}, "about_the_shells": "No symmetry was imposed on the runs. The approximate point group has those of the crystal's operations that keep the nearby atoms within 0.07 Å (0.2 Å in a flexible network, if its bonds match), and the main spins and their couplings within 15%, in HSE06 or on a mesh if one was run. Spins and tensors are averaged over it, since the supercell and its k-point often have less symmetry than the defect. Where they split like nuclei by more than that, the group found is too low. A shell is the nuclei of one element that lie about as far from the defect's middle and whose principal values match within about 5% of the largest, by symmetry or by chance. Its values are their mean, and its place, neighbours and axis are those of one of them. Only the defect's own atoms, those with the most spin and the most strongly coupled are given, and none that lies nearly as close to the defect's image in the next cell. The values are for one frozen structure, whose spin can be gathered on fewer atoms than ESR finds. A real centre that hops or tunnels between like distortions shows their average, and one on another of the host's sites may differ.", "approximate_point_group": "C2v", "shells": [{"nucleus": "³¹P", "count": 2, "role": "the one with the most spin in HSE06", "place_Å": "-1.54 -1.54 1.54", "neighbours": "3 In at 2.56 Å", "spin_on_each_atom": {"HSE06": 0.747, "DD-PBE0": 0.677, "r²SCAN": 0.699, "PBEsol": 0.561, "PBEsol on the mesh": 0.575}, "spin_in_its_sphere_in_HSE06": {"s": 0.021, "p": 0.37, "d": -0.001}, "isotropic_a_MHz": {"HSE06": 148, "DD-PBE0": 119, "r²SCAN": 190, "PBEsol": 119, "PBEsol on the mesh": 123}, "axial_b_MHz": {"HSE06": 117, "DD-PBE0": 107, "r²SCAN": 109, "PBEsol": 87.3, "PBEsol on the mesh": 89.9}, "principal_values_in_HSE06_MHz": [382, 31.2, 29.5], "axis_of_b_in_HSE06": "0.57 0.59 -0.57"}, {"nucleus": "³¹P", "count": 2, "place_Å": "1.31 1.25 1.31", "from_the_nearest_atom_with_the_most_spin_Å": 3.99, "neighbours": "3 In at 2.52 to 2.53 Å", "spin_on_each_atom": {"HSE06": 0.049, "DD-PBE0": 0.064, "r²SCAN": 0.063, "PBEsol": 0.079, "PBEsol on the mesh": 0.076}, "spin_in_its_sphere_in_HSE06": {"s": 0.006, "p": 0.025}, "isotropic_a_MHz": {"HSE06": 64.9, "DD-PBE0": 64.4, "r²SCAN": 74.5, "PBEsol": 63.2, "PBEsol on the mesh": 63.7}, "axial_b_MHz": {"HSE06": 6.68, "DD-PBE0": 8.51, "r²SCAN": 8.3, "PBEsol": 9.78, "PBEsol on the mesh": 9.48}, "principal_values_in_HSE06_MHz": [78.2, 58.7, 57.6], "axis_of_b_in_HSE06": "0.47 0.75 0.47"}, {"nucleus": "¹¹⁵In", "count": 6, "place_Å": "2.97 -2.94 0.05", "from_the_nearest_atom_with_the_most_spin_Å": 2.56, "neighbours": "4 P at 2.55 to 2.57 Å", "spin_on_each_atom": {"HSE06": 0.005, "DD-PBE0": 0.006, "r²SCAN": 0.003, "PBEsol": 0.008, "PBEsol on the mesh": 0.008}, "spin_in_its_sphere_in_HSE06": {"s": -0.004, "p": -0.004, "d": 0.009}, "isotropic_a_MHz": {"HSE06": -49.8, "DD-PBE0": -44.1, "r²SCAN": -43.5, "PBEsol": -34.1, "PBEsol on the mesh": -33.9}, "axial_b_MHz": {"HSE06": 1.39, "DD-PBE0": 1.49, "r²SCAN": 0.89, "PBEsol": 1.55, "PBEsol on the mesh": 1.54}, "principal_values_in_HSE06_MHz": [-52.5, -49.9, -47.0]}, {"nucleus": "³¹P", "count": 4, "place_Å": "1.47 -4.42 -4.42", "from_the_nearest_atom_with_the_most_spin_Å": 4.09, "neighbours": "4 In at 2.56 to 2.57 Å", "spin_on_each_atom": {"HSE06": 0.041, "DD-PBE0": 0.045, "r²SCAN": 0.044, "PBEsol": 0.046, "PBEsol on the mesh": 0.046}, "spin_in_its_sphere_in_HSE06": {"s": 0.002, "p": 0.024}, "isotropic_a_MHz": {"HSE06": 16.1, "DD-PBE0": 13.7, "r²SCAN": 18.9, "PBEsol": 14.3, "PBEsol on the mesh": 15.3}, "axial_b_MHz": {"HSE06": 7.78, "DD-PBE0": 8.35, "r²SCAN": 8.2, "PBEsol": 8.41, "PBEsol on the mesh": 8.41}, "principal_values_in_HSE06_MHz": [31.6, 8.46, 8.12], "axis_of_b_in_HSE06": "-0.34 0.66 0.67"}, {"nucleus": "³¹P", "count": 2, "place_Å": "4.42 -1.47 -4.42", "from_the_nearest_atom_with_the_most_spin_Å": 4.08, "neighbours": "4 In at 2.56 to 2.57 Å", "spin_on_each_atom": {"HSE06": 0.039, "DD-PBE0": 0.043, "r²SCAN": 0.043, "PBEsol": 0.047, "PBEsol on the mesh": 0.045}, "spin_in_its_sphere_in_HSE06": {"s": 0.002, "p": 0.023}, "isotropic_a_MHz": {"HSE06": 15.0, "DD-PBE0": 12.8, "r²SCAN": 17.9, "PBEsol": 13.8, "PBEsol on the mesh": 15.6}, "axial_b_MHz": {"HSE06": 7.52, "DD-PBE0": 8.25, "r²SCAN": 8.03, "PBEsol": 8.65, "PBEsol on the mesh": 8.23}, "principal_values_in_HSE06_MHz": [30.0, 7.6, 7.28], "axis_of_b_in_HSE06": "-0.67 0.33 0.67"}, {"nucleus": "¹¹⁵In", "count": 4, "place_Å": "2.84 2.86 0.09", "from_the_nearest_atom_with_the_most_spin_Å": 4.86, "neighbours": "4 P at 2.53 to 2.59 Å", "spin_on_each_atom": {"HSE06": 0.007, "DD-PBE0": 0.008, "r²SCAN": 0.008, "PBEsol": 0.009, "PBEsol on the mesh": 0.009}, "spin_in_its_sphere_in_HSE06": {"s": 0.002, "p": 0.005, "d": 0.002}, "isotropic_a_MHz": {"PBEsol": 11.3, "PBEsol on the mesh": 15.1}, "axial_b_MHz": {"HSE06": 1.84, "DD-PBE0": 2.22, "r²SCAN": 2.22, "PBEsol": 2.53, "PBEsol on the mesh": 2.48}, "principal_values_in_HSE06_MHz": [17.2, 11.8, 11.6], "axis_of_b_in_HSE06": "-0.53 -0.55 0.64"}, {"nucleus": "¹¹⁵In", "count": 2, "place_Å": "-2.89 0.11 -2.89", "from_the_nearest_atom_with_the_most_spin_Å": 4.91, "neighbours": "4 P at 2.51 to 2.59 Å", "spin_on_each_atom": {"HSE06": -0.001, "DD-PBE0": -0.001, "r²SCAN": -0.001, "PBEsol": 0.0, "PBEsol on the mesh": 0.0}, "spin_in_its_sphere_in_HSE06": {"s": -0.001, "p": -0.001}, "isotropic_a_MHz": {"HSE06": -11.6, "DD-PBE0": -12.2, "r²SCAN": -14.5, "PBEsol": -11.7, "PBEsol on the mesh": -11.2}, "axial_b_MHz": {"HSE06": -0.23, "DD-PBE0": -0.21, "r²SCAN": -0.34, "PBEsol": -0.2, "PBEsol on the mesh": -0.19}, "principal_values_in_HSE06_MHz": [-12.0, -11.5, -11.2], "axis_of_b_in_HSE06": "0.31 0.90 0.31"}, {"nucleus": "¹¹⁵In", "count": 6, "place_Å": "2.94 -5.90 -2.94", "from_the_nearest_atom_with_the_most_spin_Å": 4.8, "neighbours": "4 P at 2.56 Å", "spin_on_each_atom": {"HSE06": -0.001, "DD-PBE0": -0.001, "r²SCAN": -0.001, "PBEsol": -0.001, "PBEsol on the mesh": -0.001}, "spin_in_its_sphere_in_HSE06": {"s": -0.001, "p": -0.002, "d": 0.001}, "isotropic_a_MHz": {"HSE06": -6.93, "DD-PBE0": -7.17, "r²SCAN": -7.73, "PBEsol": -7.51, "PBEsol on the mesh": -7.29}, "axial_b_MHz": {"HSE06": -0.19, "DD-PBE0": -0.18, "r²SCAN": -0.28, "PBEsol": -0.18, "PBEsol on the mesh": -0.18}, "principal_values_in_HSE06_MHz": [-7.3, -6.8, -6.68], "axis_of_b_in_HSE06": "0.71 0.00 0.71"}], "zero_field_splitting": {"about": "It's for H = D(Sz² − S(S+1)/3) + E(Sx² − Sy²), and has only the electrons' magnetic dipole interaction, in one spin-polarised determinant. That leaves out spin–orbit coupling, which matters beside heavier atoms, or where two spins share one atom or a diatomic. It isn't corrected for spin contamination, which can change it by tens of per cent. A D or an E under about 150 MHz can be wholly the supercell's, and where E is near D/3, D's sign means little. Unless symmetry makes it zero, a small E beside a large D is rough, and is given only as a bound. It missed its check against 8 measured centres in diamond, SiC and h-BN: HSE06's median error in D's size was 42%, with 6 too large, and PBEsol's was 23%.", "D_MHz": {"HSE06": -1010, "DD-PBE0": -827, "r²SCAN": -933, "PBEsol": -640}, "size_of_E_MHz": {"HSE06": 120, "DD-PBE0": 117, "r²SCAN": 144, "PBEsol": 132}, "axis_in_HSE06": "-0.71 0.00 0.71"}, "agreement_between_methods": {"about": "Each is against HSE06. The overlap is 1 − Σ|s − s′|/Σ(|s| + |s′|) over all atoms, and is 1 where their spins are the same. The counts and the mean are over the shells above that have a principal value of 5 MHz or more in HSE06, and the mean is of the changes' sizes, in the principal value whose axis lies nearest to that of HSE06's largest.", "DD-PBE0": {"overlap_of_the_atoms'_spins": 0.93, "shells_with_the_same_sign_of_a": "8 of 8", "same_strongest_shell": true, "mean_change_in_the_largest_principal_value_percent": 6}, "r²SCAN": {"overlap_of_the_atoms'_spins": 0.95, "shells_with_the_same_sign_of_a": "8 of 8", "same_strongest_shell": true, "mean_change_in_the_largest_principal_value_percent": 13}, "PBEsol": {"overlap_of_the_atoms'_spins": 0.82, "shells_with_the_same_sign_of_a": "8 of 8", "same_strongest_shell": true, "mean_change_in_the_largest_principal_value_percent": 10}}, "host_crystal": {"space_group": "F-43m", "primitive_cell_Å": ["2.9534 -2.9534 0.0000", "-2.9534 0.0000 -2.9533", "2.9534 2.9534 0.0000"], "supercell_matrix": [[-3, -6, -3], [-3, 0, 3], [-3, 0, -3]], "nearest_image_Å": 17.7}, "run_times": ["a rough start in PBEsol or PBEsol+U, an HSE06 relaxation, and the couplings in HSE06 and then in the three other methods, and in PBEsol on a mesh, in VASP (215 atoms): 10,750 s on 32 vCPUs (AMD EPYC).", "a rough start in PBEsol or PBEsol+U and an HSE06 relaxation of the other state, in VASP (215 atoms): 5,168 s on 32 vCPUs (AMD EPYC)."]}